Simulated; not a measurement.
{"formula": "ZnInGaO4", "crystal": "ordered InGaZnO4", "space_group": "R3m", "property": "how much a point defect lowers the lattice thermal conductivity", "of": {"defect": "H between the atoms", "charge": 1, "unpaired_electrons": 0, "masses_amu": {"H": 1.0}, "1e20_per_cm3_as_percent_of_the_atoms": 0.12}, "series": ["Defects between the atoms in ordered InGaZnO4, at a charge of +1, as scatterers of heat", "H between the atoms in ordered InGaZnO4, at each charge, as a scatterer of heat", "H between the atoms in different crystals, at a charge of +1, as a scatterer of heat"], "method": {"programs": "VASP 6.6.1 for the forces, phono3py 4.13 for three-phonon scattering and the Boltzmann equation, FourPhonon 1.3 for four-phonon scattering, and our own scripts for the sum over the three lowest branches, isotope scattering (by Tamura's formula), relaxations, force constants and T-matrix", "steps": ["The defect's spin and starting structure were taken from a separate search of ours in VASP, among several structures. By that search's energies in r²SCAN, set against HSE06's band edges, this is its stable charge for Fermi levels from 0 to 3 eV above the valence-band top, in a gap of 3.03 eV.", "It was relaxed in r²SCAN in supercells of 63 and 175 sites, and from r²SCAN's structure in HSE06 and in PBEsol in 63, each at that method's own lattice constants, in a uniform background charge. Its distances and stretching constants are given for the large supercell in r²SCAN, and for the small one in the other two.", "In each of those, force constants were calculated for the guest and its first neighbours, and for any far-moved or spin-bearing atoms and their neighbours, by moves of ±0.02 Å, with symmetry used for equivalent atoms. HSE06 and PBEsol take the change from the small supercell to the large one from r²SCAN. Further out, to about 9 Å, the change in the force constants comes from the defect's strain and the pure crystal's third-order constants.", "Each phonon's rate of scattering is the T-matrix's, which holds to all orders for one defect in an endless crystal (after Mingo and others, 2010). It's averaged over the defect's orientations, multiplied by the concentration, and added to the phonon's other rates. A rate that is given for a frequency is a weighted mean over the phonons within about 12% of it, each scaled to it as the fourth power (or within about 20% and as the square, for the pure crystal's). So near a sharp resonance it can be far from the rate at that very frequency. Mass and bonds interfere, so their separate parts don't add up to the whole. A resonance here is a frequency at which one scattering channel's phase shift rises through an odd multiple of π/2, where that channel scatters as strongly as it can. It may be sharp or very broad, and is counted only if the shift goes on by at least 0.1π before it falls back. The shifts are found with the crystal's spectrum smoothed over about 0.2% of its highest frequency, so a resonance that needs a sharper feature of that spectrum, such as a flat band's edge, isn't counted. In 200 tests on coarser grids of frequencies and wavevectors, 96% gave the same result within 3%. In the others the lowest resonance moved by up to 60%, or was found on only one grid.", "The pure crystal was relaxed in each method, at 0 K and with no thermal expansion. HSE06's was relaxed in r²SCAN with the hybrid's change in the forces and stress added, as found in a supercell of 63 atoms.", "Its harmonic force constants come from moving each atom by ±0.02 Å, in r²SCAN in a supercell of 224 atoms. HSE06's and PBEsol's are those, plus the method's own difference from r²SCAN in 63 atoms. Each supercell has one k-point, away from Γ, and a cutoff of 420 eV. The dipoles' long-range part has VASP's Born charges in PBEsol, and the electronic permittivity in r²SCAN from our DFT code. It's multiplied by 1.07 in HSE06 and 0.89 in PBEsol, as fitted to their distant force constants.", "Its third- and fourth-order constants were fitted to the forces in small, randomly shaken supercells, in r²SCAN and in PBEsol. HSE06 has no fit of its own. It takes r²SCAN's, with the third order multiplied by 0.97, the ratio of the two methods' cubic forces in one shaken supercell.", "The conductivity is the lattice's alone, with three-phonon, four-phonon and natural isotope scattering, and is a mean over directions unless one is named. Relaxation times were summed over a mesh of 4,761 wavevectors, except in the three lowest branches, which our own script summed over 6,000 distinct ones that crowd towards Γ. There the three- and four-phonon rates are interpolated, with the three-phonon ones near Γ calculated on meshes two and four times as fine. For longer waves than were calculated, both are taken to fall as the square of the frequency. What the full solution of the Boltzmann equation adds to the relaxation times' result was taken from a mesh of 729 wavevectors, and the tunnelling between branches was added."], "known_error": "This method missed our pass mark against measurements at 300 K. For 11 impurities that give few free carriers, r²SCAN's added thermal resistivity is typically off by a factor of 1.6, either way, where the mark was 1.5. The worst three are off by 2.5 to 3, and the conductivity itself typically by 22%. Of 21 pairs of their samples that differ clearly, 15 are in the right order. A twelfth impurity gave no result. No oxide or interstitial is in that check. It's much worse for dopants that give free carriers. For five in Si, 3C-SiC and GaN, the measured added resistivity is typically four times r²SCAN's, and can be far more, probably because the carriers' own scattering is left out. So these values aren't those of a crystal with that many free carriers. The change in the force constants is cut off beyond the nearest atoms, in every method alike. Against r²SCAN's own forces for a frozen sound wave, on ten dopants, that put the bonds' part of the scattering off by about 10% in the middle of the acoustic band, and by a typical factor of 1.5 (2.7 at worst) at the lowest frequencies tested, either way. Against published calculations of 12 defects, r²SCAN's added resistivity is within 40% for nine. For three shallow dopants it's about two to four times smaller than theirs, which we haven't explained."}, "results": {"r²SCAN": {"mean_conductivity_at_300_K_without_free_carriers_W_per_m_K": {"pure": 24.6, "1e17 per cm³": 24.6, "1e18 per cm³": 24.5, "1e19 per cm³": 23.6, "1e20 per cm³": 18.9, "1e21 per cm³": 10.5}, "defects_per_cm3_that_lower_it_by": {"a tenth": 2.8e+19, "half": 6e+20}, "with_1e20_defects_per_cm3": {"fall_at_300_K_percent": 23, "added_thermal_resistivity_at_300_K_m_K_per_kW": 12, "conductivity_at_300_K_with_part_of_the_scattering_W_per_m_K": {"the change of the bonds alone, as if the guest had no mass": 19.0}, "other_conductivities_W_per_m_K": {"across c, at 300 K": {"pure": 27.8, "with_defects": 21.1}, "along c, at 300 K": {"pure": 18.2, "with_defects": 14.6}, "at 200 K": {"pure": 43.5, "with_defects": 29.7}, "at 400 K": {"pure": 17.2, "with_defects": 14.0}, "at 600 K": {"pure": 10.6, "with_defects": 9.24}, "with boundaries that limit free paths to 20 nm, at 300 K": {"pure": 5.76, "with_defects": 4.88}, "with boundaries that limit free paths to 100 nm, at 300 K": {"pure": 10.4, "with_defects": 7.87}, "with boundaries that limit free paths to 1000 nm, at 300 K": {"pure": 17.0, "with_defects": 12.2}}, "below_which_half_of_the_heat_is_carried_by_relaxation_times_at_300_K": {"frequency_THz": {"pure": 1.7}, "free_path_nm": {"pure": 180}}, "mean_scattering_rates_of_phonons_at_300_K_per_ns": {"0.5 THz": {"by_the_defects": 0.073, "by_their_bonds_alone": 0.073, "in_the_pure_crystal": 1.8}, "1 THz": {"by_the_defects": 1.4, "by_their_bonds_alone": 1.3, "in_the_pure_crystal": 8.0}, "1.5 THz": {"by_the_defects": 13, "by_their_bonds_alone": 12, "in_the_pure_crystal": 21}, "2 THz": {"by_the_defects": 59, "by_their_bonds_alone": 53, "in_the_pure_crystal": 37}, "3 THz": {"by_the_defects": 70, "by_their_bonds_alone": 71, "in_the_pure_crystal": 130}, "4 THz": {"by_the_defects": 62, "by_their_bonds_alone": 61, "in_the_pure_crystal": 170}}}, "lowest_resonance": {"frequency_THz": 2.4}, "the_guest's_neighbours": [{"to": "1 O", "distance_Å": 0.97, "stretching_constant_eV_per_Å2": 45.5}, {"to": "3 Zn", "distance_Å": 2.23, "stretching_constant_eV_per_Å2": 2.2}, {"to": "3 O", "distance_Å": 2.23, "stretching_constant_eV_per_Å2": -0.5}, {"to": "1 In", "distance_Å": 2.38, "stretching_constant_eV_per_Å2": 1.7}], "principal_stiffnesses_against_moving_that_atom_alone_eV_per_Å2": {"H": [1.8, 1.8, 48.1]}}, "HSE06": {"mean_conductivity_at_300_K_without_free_carriers_W_per_m_K": {"pure": 25.5, "1e17 per cm³": 25.5, "1e18 per cm³": 25.4, "1e19 per cm³": 24.4, "1e20 per cm³": 19.6, "1e21 per cm³": 10.9}, "defects_per_cm3_that_lower_it_by": {"a tenth": 2.8e+19, "half": 6.1e+20}, "with_1e20_defects_per_cm3": {"fall_at_300_K_percent": 23, "added_thermal_resistivity_at_300_K_m_K_per_kW": 12, "conductivity_at_300_K_with_part_of_the_scattering_W_per_m_K": {"the change of the bonds alone, as if the guest had no mass": 19.7}, "other_conductivities_W_per_m_K": {"across c, at 300 K": {"pure": 28.7, "with_defects": 21.7}, "along c, at 300 K": {"pure": 19.1, "with_defects": 15.3}, "at 200 K": {"pure": 44.8, "with_defects": 30.6}, "at 400 K": {"pure": 17.8, "with_defects": 14.5}, "at 600 K": {"pure": 11.0, "with_defects": 9.58}, "with boundaries that limit free paths to 20 nm, at 300 K": {"pure": 5.88, "with_defects": 4.98}, "with boundaries that limit free paths to 100 nm, at 300 K": {"pure": 10.7, "with_defects": 8.07}, "with boundaries that limit free paths to 1000 nm, at 300 K": {"pure": 17.4, "with_defects": 12.5}}, "below_which_half_of_the_heat_is_carried_by_relaxation_times_at_300_K": {"frequency_THz": {"pure": 1.7}, "free_path_nm": {"pure": 180}}, "mean_scattering_rates_of_phonons_at_300_K_per_ns": {"0.5 THz": {"by_the_defects": 0.07, "by_their_bonds_alone": 0.07, "in_the_pure_crystal": 1.7}, "1 THz": {"by_the_defects": 1.3, "by_their_bonds_alone": 1.2, "in_the_pure_crystal": 8.2}, "1.5 THz": {"by_the_defects": 12, "by_their_bonds_alone": 11, "in_the_pure_crystal": 20}, "2 THz": {"by_the_defects": 41, "by_their_bonds_alone": 37, "in_the_pure_crystal": 35}, "3 THz": {"by_the_defects": 69, "by_their_bonds_alone": 70, "in_the_pure_crystal": 120}, "4 THz": {"by_the_defects": 64, "by_their_bonds_alone": 63, "in_the_pure_crystal": 170}}}, "lowest_resonance": {"frequency_THz": 2.5}, "the_guest's_neighbours": [{"to": "1 O", "distance_Å": 0.97, "stretching_constant_eV_per_Å2": 47.5}, {"to": "2 O", "distance_Å": 2.19, "stretching_constant_eV_per_Å2": -0.6}, {"to": "2 Zn", "distance_Å": 2.2, "stretching_constant_eV_per_Å2": 2.3}, {"to": "1 Zn", "distance_Å": 2.24, "stretching_constant_eV_per_Å2": 2.1}, {"to": "1 O", "distance_Å": 2.28, "stretching_constant_eV_per_Å2": -0.6}, {"to": "1 In", "distance_Å": 2.39, "stretching_constant_eV_per_Å2": 1.8}], "principal_stiffnesses_against_moving_that_atom_alone_eV_per_Å2": {"H": [1.8, 1.8, 50.4]}}, "PBEsol": {"mean_conductivity_at_300_K_without_free_carriers_W_per_m_K": {"pure": 23.3, "1e17 per cm³": 23.3, "1e18 per cm³": 23.2, "1e19 per cm³": 22.0, "1e20 per cm³": 17.1, "1e21 per cm³": 9.0}, "defects_per_cm3_that_lower_it_by": {"a tenth": 2.1e+19, "half": 4.6e+20}, "with_1e20_defects_per_cm3": {"fall_at_300_K_percent": 27, "added_thermal_resistivity_at_300_K_m_K_per_kW": 16, "conductivity_at_300_K_with_part_of_the_scattering_W_per_m_K": {"the change of the bonds alone, as if the guest had no mass": 17.2}, "other_conductivities_W_per_m_K": {"across c, at 300 K": {"pure": 26.2, "with_defects": 19.0}, "along c, at 300 K": {"pure": 17.5, "with_defects": 13.2}, "at 200 K": {"pure": 41.0, "with_defects": 26.3}, "at 400 K": {"pure": 16.3, "with_defects": 12.8}, "at 600 K": {"pure": 10.2, "with_defects": 8.61}, "with boundaries that limit free paths to 20 nm, at 300 K": {"pure": 5.48, "with_defects": 4.61}, "with boundaries that limit free paths to 100 nm, at 300 K": {"pure": 9.81, "with_defects": 7.28}, "with boundaries that limit free paths to 1000 nm, at 300 K": {"pure": 16.0, "with_defects": 11.0}}, "below_which_half_of_the_heat_is_carried_by_relaxation_times_at_300_K": {"frequency_THz": {"pure": 1.6}, "free_path_nm": {"pure": 190}}, "mean_scattering_rates_of_phonons_at_300_K_per_ns": {"0.5 THz": {"by_the_defects": 0.13, "by_their_bonds_alone": 0.13, "in_the_pure_crystal": 1.9}, "1 THz": {"by_the_defects": 2.7, "by_their_bonds_alone": 2.6, "in_the_pure_crystal": 8.4}, "1.5 THz": {"by_the_defects": 28, "by_their_bonds_alone": 26, "in_the_pure_crystal": 22}, "2 THz": {"by_the_defects": 110, "by_their_bonds_alone": 100, "in_the_pure_crystal": 40}, "3 THz": {"by_the_defects": 71, "by_their_bonds_alone": 72, "in_the_pure_crystal": 120}, "4 THz": {"by_the_defects": 56, "by_their_bonds_alone": 56, "in_the_pure_crystal": 190}}}, "lowest_resonance": {"frequency_THz": 2.1}, "the_guest's_neighbours": [{"to": "1 O", "distance_Å": 0.99, "stretching_constant_eV_per_Å2": 40.5}, {"to": "2 O", "distance_Å": 2.16, "stretching_constant_eV_per_Å2": -0.6}, {"to": "2 Zn", "distance_Å": 2.21, "stretching_constant_eV_per_Å2": 2.2}, {"to": "1 Zn", "distance_Å": 2.26, "stretching_constant_eV_per_Å2": 2.0}, {"to": "1 O", "distance_Å": 2.27, "stretching_constant_eV_per_Å2": -0.5}, {"to": "1 In", "distance_Å": 2.36, "stretching_constant_eV_per_Å2": 1.7}], "principal_stiffnesses_against_moving_that_atom_alone_eV_per_Å2": {"H": [1.6, 1.7, 43.2]}}}, "agreement": "At 300 K, 1e20 of these defects per cm³ lower the mean conductivity by 23% in r²SCAN, 23% in HSE06 and 27% in PBEsol. So the methods roughly agree on the added resistivity, whose largest value is 1.33 times the smallest. The lowest resonance is at 2.4 THz in r²SCAN, 2.5 THz in HSE06 and 2.1 THz in PBEsol.", "structure": {"host": {"cell_in_Å": {"r²SCAN": {"a": 3.317, "c": 25.809}, "HSE06": {"a": 3.313, "c": 25.837}, "PBEsol": {"a": 3.317, "c": 25.791}}, "sites_in_r²SCAN": [["Zn", "3a", 0.0, 0.0, -0.0004], ["In", "3a", 0.0, 0.0, 0.2153], ["Ga", "3a", 0.0, 0.0, 0.4313], ["O", "3a", 0.0, 0.0, 0.0973], ["O", "3a", 0.0, 0.0, 0.3548], ["O", "3a", 0.0, 0.0, 0.507], ["O", "3a", 0.0, 0.0, 0.9232]], "starting_structure": "a calculated one from the Materials Project"}, "the_guest's_place_in_r²SCAN_as_fractions_of_the_cell": [0.002, 0.0, 0.301], "nearby_atoms_in_r²SCAN_in_Å_from_the_guest_with_x_along_a_and_y_in_the_plane_of_a_and_b": [["H", 0.0, 0.0, 0.0], ["O", 0.0, 0.0, 0.97], ["Zn", 1.79, 1.04, 0.81], ["Zn", -0.01, -2.07, 0.81], ["O", 1.63, 0.95, -1.18], ["Zn", -1.8, 1.04, 0.81], ["O", -0.01, -1.9, -1.18], ["O", -1.65, 0.95, -1.18], ["In", -0.01, 0.0, -2.38]]}, "notes": {"on all the methods": ["These values are for this defect alone, spread at random, with no clusters or precipitates. The higher concentrations may be far more than the crystal can dissolve.", "A charged defect comes with free carriers or with other defects that balance its charge, and their own scattering is left out, as is any heat that carriers conduct. For a shallow dopant, the free carriers can scatter more than the dopant does.", "The charge's pull on the ions is included only within the supercell. In 16 tests in r²SCAN, carrying it on to 11 Å by Coulomb's law typically raised the added resistivity by about 10% (from −4 to +21%), so it's probably a little low here, unless other charges screen that pull. The rates at the lowest frequencies typically rose by half, and at most nearly threefold, while some others fell. In 56 more tests it moved the lowest resonance by over 10% in about a tenth, and at most by a factor of two.", "In r²SCAN the defect has less symmetry in the small supercell than in the large one. So where HSE06 and PBEsol split neighbours or stiffnesses that are alike in r²SCAN, that's probably their small supercell's doing.", "Spin–orbit coupling is left out.", "In r²SCAN, the added resistivity at 1e20 per cm³ changes by 0.18% without the finest mesh of wavevectors, by relaxation times.", "The real material's atoms are disordered, which scatters phonons strongly. This ordered model conducts much better, so a defect lowers its conductivity by a larger share.", "The pure crystal's own force constants and scattering rates were calculated once beforehand, in 1,491 core-hours, which the runs below leave out.", "VASP prints its BRMIX warning once in a charged cell's first, rough run, since that starts from neutral atoms' density. That one is harmless."], "on r²SCAN": ["The guest is held so loosely that it would move by 0.22 Å (root mean square) along its softest direction at 300 K, against 0.09 Å in the pure crystal. Harmonic force constants describe that poorly, so these values are rough."], "on HSE06": ["The guest is held so loosely that it would move by 0.22 Å (root mean square) along its softest direction at 300 K, against 0.08 Å in the pure crystal. Harmonic force constants describe that poorly, so these values are rough."], "on PBEsol": ["The guest is held so loosely that it would move by 0.26 Å (root mean square) along its softest direction at 300 K, against 0.09 Å in the pure crystal. Harmonic force constants describe that poorly, so these values are rough."]}, "run_times": ["r²SCAN relaxation in VASP (64 atoms): 1,510 s on 16 vCPUs (AMD EPYC).", "r²SCAN force constants in VASP, 2 runs (64 atoms): 1,867 to 2,588 s each on 16 vCPUs (AMD EPYC, Intel Xeon).", "the change in the force constants, and the supercell's stability, 4 runs: 2 s each on 4 vCPUs (AMD EPYC, Intel Xeon).", "r²SCAN relaxation in VASP, 2 runs (176 atoms): 1,302 to 1,975 s each on 32 vCPUs (AMD EPYC).", "r²SCAN force constants in VASP, 6 runs (176 atoms): 1,754 to 4,856 s each on 32 vCPUs (AMD EPYC, Intel Xeon).", "the T-matrix, and the Boltzmann equation in phono3py, 3 runs: 195 to 260 s each on 16 vCPUs (AMD EPYC, Intel Xeon).", "the scattering's phase shifts, for any resonances, 3 runs: 64 to 76 s each on 16 vCPUs (AMD EPYC, Intel Xeon).", "HSE06 relaxation in VASP (64 atoms): 1,126 s on 16 vCPUs (Intel Xeon).", "HSE06 force constants in VASP, 8 runs (64 atoms): 1,457 to 2,716 s each on 16 vCPUs (AMD EPYC, Intel Xeon).", "PBEsol relaxation in VASP (64 atoms): 188 s on 16 vCPUs (AMD EPYC).", "PBEsol force constants in VASP (64 atoms): 1,847 s on 16 vCPUs (Intel Xeon)."]}